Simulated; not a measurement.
{"formula": "FeSO4·H2O", "space_group": "C2/c", "property": "the elastic constants, and the bulk, shear and Young's moduli", "method": {"name": "small strains, starting from the crystal as relaxed in vdW-DF-cx", "program": "VASP 6.6.1", "run_in": "vdW-DF-cx", "as_run": ["VASP strained the relaxed crystal, in vdW-DF-cx."], "by_quantity": ["bulk modulus: vdW-DF-cx, Hill's mean"], "in_general": "The cell is strained slightly along each independent direction, its atoms are relaxed, and the elastic constants are read from the stresses, in the ground state's own method and magnetic order. The moduli are Hill's means for a dense polycrystal at 0 K. They say how a perfect crystal gives at first, and nothing of when it yields or breaks. Our DFT code, VASP or ABINIT gives the forces and stresses, and our own scripts fit the constants to them. Outside our DFT code they also relax the atoms, and they correct VASP's stress for its cutoff."}, "notes": ["VASP strained the relaxed crystal, in vdW-DF-cx."], "structure": {"cell": {"a": 6.921, "b": 7.709, "c": 7.565, "beta": 116.02}, "sites": [["Fe", "4c", 0.25, 0.25, 0], ["H", "8f", 0.0894, 0.0352, 0.707], ["S", "4e", 0, 0.4118, 0.25], ["O", "4e", 0, 0.8897, 0.25], ["O", "8f", 0.0115, 0.3033, 0.0935], ["O", "8f", 0.1963, 0.4728, 0.8367]], "relaxed_in": "vdW-DF-cx", "starting_structure": "a measured one from the Crystallography Open Database"}, "values": {"bulk_modulus_in_GPa": 51, "shear_modulus_in_GPa": 26, "Young's_modulus_in_GPa": 66}, "notes_on_the_results": {"notes": ["Elastic constants in GPa (atoms relaxed under strains of about 1%, x along a and y in the plane of a and b): C₁₁ = 130, C₁₂ = 57.8, C₁₃ = 33.1, C₂₂ = 71.4, C₂₃ = 25.1, C₃₃ = 69.2, C₄₄ = 25.8, C₅₅ = 32.7, C₆₆ = 26.1, C₁₅ = −23.9, C₂₅ = −5.3, C₃₅ = −3.9, C₄₆ = 3.9.", "A polycrystal, by Hill's mean: bulk modulus 51.3 GPa, shear modulus 25.5 GPa, Young's modulus 65.7 GPa, Poisson's ratio 0.29."]}, "run_times": {"this_calculation": ["The learned potential PET-OMat, finite-difference Hessian to precondition DFT's relaxation, 9 runs (36 atoms): 12 to 16 s each on 4 vCPUs (AMD EPYC), summing to 2.1 min.", "VASP, vdW-DF-cx relaxation in a fixed cell for the elastic constants, 9 runs (36 atoms, 294 k-points, spin-polarised): from 82 min (3 steps) to 9.5 h (5 steps) on 32 vCPUs, summing to 38 h.", "VASP, vdW-DF-cx single point for the elastic constants (36 atoms, 294 k-points, spin-polarised): 48 min on 32 vCPUs (AMD EPYC).", "Together these used 1252 vCPU-hours."]}}